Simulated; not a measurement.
{"formula": "CaPtO3", "space_group": "Pnma", "property": "lattice thermal conductivity", "of": {"temperature_K": 600}, "method": {"name": "the phonons' Boltzmann equation with three-phonon, four-phonon and isotope scattering, and wave-like tunnelling between branches, on forces from r²SCAN", "program": "The DFT code, phono3py 4.13 and FourPhonon 1.3, with our own scripts for the force constants", "known_error": "In our tests near 300 K, some in PBEsol, crystals that were too anharmonic for this method or had imaginary modes came out at 0.3 to 4 times the measured value."}, "notes": ["The crystal is taken as perfectly ordered, and any mixing of its elements on one kind of site, as in a solid solution, would usually lower the conductivity, and greatly if their masses differ widely.", "An element's sites are numbered in the order in which the structure lists them.", "Wavevectors q are in the reciprocal axes of the conventional cell.", "The values leave out spin–orbit coupling."], "caution": "Some of these results are doubtful; see the notes after them.", "values": {"conductivity_W_per_m_K": null}, "structure": {"cell": {"a": 5.652, "b": 7.673, "c": 5.333}, "sites": [["Ca", "4c", 0.0703, 0.25, 0.4775], ["Pt", "4a", 0, 0, 0], ["O", "4c", 0.4575, 0.25, 0.6153], ["O", "8d", 0.1957, 0.5566, 0.6876]], "relaxed_in": "r²SCAN", "starting_structure": "a calculated one from the Open Quantum Materials Database"}, "ground_state": {"method": "r²SCAN", "program": "dft", "energy_above_hull_meV_per_atom": 52, "magnetic_order": "none"}, "notes_on_the_results": {"notes": ["The conductivity isn't settled, since at 600 K the calculated widths of its phonons are on average 9.7% of their frequencies, and we trust this perturbation theory only up to 8%. Without four-phonon scattering, whose calculated rates are unsure once they are so high, the mean width would be 3.3%. The fitted force constants give no imaginary phonon.", "The solution itself came to 2.42 W/(m K), as a mean over directions. That and the figures below may be far off, and count as no values. In our tests, crystals that were too anharmonic mostly came out at 0.4 to 0.9 times their measured conductivities, but CuI at 4 times. The force constants were fitted to the forces in 70 randomly displaced supercells, with Born charges found by perturbation theory with r²SCAN.", "By direction, the solution came to 2.72 W/(m K) along a, 2.45 along b and 2.08 along c.", "The heat capacity is 3.34 MJ/(m³ K). In displacements as large as classical thermal motion's, the cubic forces are 22% of the harmonic ones. The strongest bonds set that figure, which says little of a loosely held atom. Over all the modes, most of which carry little heat, the phonons' widths are on average 9.7% of their frequencies, and would be 3.3% without four-phonon scattering. Four-phonon collisions make 32% of the scattering of those that carry the heat.", "Half of the heat is carried by phonons below 69 cm⁻¹, and nine tenths below 398, in a spectrum that reaches 658. Half is carried by free paths of over 10 nm, in modes that hold 0.66% of the heat capacity. Half is carried by phonons that are faster than 3.1 km/s, and half by those that live longer than 2.7 ps. These medians follow whichever modes still carry the heat, so more scattering can raise them.", "By frequency, in steps of 100 cm⁻¹ from zero, the shares of the heat are 70, 15, 3, 2, 2 and 6%, with 1% above 600. By branch, counted from the lowest at each wavevector, the first 6 carry 25, 20, 25, 4, 5 and 1%, and the other 54 together 21%.", "These are the 8 modes with the largest shares of the heat on this mesh of 315 wavevectors, each with its number of equivalent wavevectors, its frequency, speed and lifetime, and their joint share: branch 3 at q = (1/7, 0, 0), ×2, 52 cm⁻¹, 6.1 km/s, 11 ps, 4.8%; branch 3 at q = (0, 1/5, 0), ×2, 54 cm⁻¹, 6.0 km/s, 7.8 ps, 3.6%; branch 3 at q = (0, 0, 1/9), ×2, 37 cm⁻¹, 5.3 km/s, 13 ps, 3.4%; branch 3 at q = (1/7, 1/5, 0), ×4, 71 cm⁻¹, 5.5 km/s, 4.7 ps, 2.9%; branch 1 at q = (0, 1/5, 1/9), ×4, 37 cm⁻¹, 3.3 km/s, 13 ps, 2.8%; branch 3 at q = (0, 1/5, 1/9), ×4, 61 cm⁻¹, 5.4 km/s, 4.8 ps, 2.7%; branch 3 at q = (1/7, 0, 1/9), ×4, 71 cm⁻¹, 6.2 km/s, 3.6 ps, 2.6%; branch 3 at q = (1/7, 1/5, 1/9), ×8, 81 cm⁻¹, 5.4 km/s, 2.2 ps, 2.3%. The modes nearest Γ also stand for the longer waves that the mesh misses, so their shares, and those of the lowest frequencies, depend on the mesh. The four-phonon rates are sampled at random, so the lifetime and share of a mode that is scattered mostly that way can be far off.", "It would be 60% higher without four-phonon scattering, the same with one isotope of each element, and the same by relaxation times. Tunnelling between modes gives 23% of it, or 0.56 W/(m K), which is left out of the shares of the heat above. Our own correction for the longest sound waves, which phono3py's mesh samples poorly, gives 12% of the conductivity. In grains of 100 nm, whose walls scatter every phonon, it is 2.12 W/(m K), or 88% as much. That includes 0.56 W/(m K) of tunnelling, which was calculated again with the walls' scattering added to the modes' widths. Of the heat in those grains, tunnelling aside, half is carried below 72 cm⁻¹ and nine tenths below 481, and the lowest three branches carry 64%. With tunnelling, the conductivity within such a grain is 2.35 W/(m K) along a, 2.18 along b and 1.82 along c. Tunnelling isn't calculated again for the mean values without four-phonon scattering and with one isotope of each element, but is held at 0.56 W/(m K).", "By the fitted force constants, the lowest optical mode at Γ is 86 cm⁻¹, with 60% of its kinetic energy on Pt, 25% on O (25% on O2) and 15% on Ca; and the lowest mode of the waves that double the cell, at q = (0, 1/2, 0), is 57 cm⁻¹, moving the atoms mostly along c, with 69% of its kinetic energy on Pt, 18% on O (13% on O2) and 13% on Ca. A mode can be low because its atoms are heavy, so these shares needn't show which atom is held most loosely.", "At 600 K its phonons are strongly damped. Heat then also shifts their frequencies, which is left out, and can change the value by a third or more.", "A separate calculation of its harmonic spectrum, by frozen waves, found no imaginary mode at its own wavevectors.", "The remaining notes are on the crystal's structure and ground state.", "The crystal lies 52 meV per atom above another structure of this formula, a measured one (COD 9010961) in space group Cmcm.", "In our tests on compounds of Rh, Ir, Pd, Pt or Au with oxygen or a halogen, so narrow a gap in r²SCAN was typically 45 to 65% narrower than HSE06's, which may itself be too wide."]}, "run_times": {"this_property": ["Drawing of randomly displaced supercells: 3 s on 4 vCPUs (AMD EPYC).", "r²SCAN single point, 74 runs: from 10 s (60 atoms, 12 k-points) to 2.0 min (100 atoms, 18 k-points) on 16 vCPUs (Intel Xeon), summing to 38 min.", "r²SCAN DFPT permittivity and Born charges with their ground state (20 atoms, 96 k-points, further k-points of its own for the field's response): 2.3 min on 16 vCPUs (Intel Xeon).", "phono3py and FourPhonon, phonon Boltzmann transport with three-phonon scattering and randomly sampled four-phonon processes, after a fit of force constants to given forces (20 atoms, 315 three-phonon q-points): 4.7 min on 16 vCPUs (AMD EPYC).", "Together these used 12 vCPU-hours."]}}